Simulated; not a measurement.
{"formula": "RhIn4", "space_group": "P4/mmm", "property": "optical response and colour of a metal", "method": {"name": "r²SCAN", "program": "dft", "known_error": "In our tests on 21 metals, its reflectance near 633 nm missed the measured one by 4 percentage points in the median, but by 19 to 28 in copper, TiN and AuAl₂, and in an earlier test by 38 in VN."}, "notes": ["The spectrum is that of independent particles, without local fields or spin–orbit coupling. The free electrons' damping isn't calculated, but taken as 0.1 eV. The transitions between bands are smeared by 0.1 eV, and their lifetimes, which would smooth peaks and dips, are left out.", "A reflectance is a flat surface's at normal incidence, and the colour is that of its mirror reflection in daylight. They and ε are means over polarisations. The film is free-standing and has that mean ε, and the sunlight is AM1.5G. The sphere is far smaller than the wavelength, and a value for a range is a mean over photon energy. The dip is the lowest clear local minimum from 390 to 750 nm, and its place is only rough.", "The lowest plasmon is taken as the first energy at which ε₁ rises through zero with an ε₂ under 2, or under 5 if that zero is sharp. The strongest peak of energy loss can lie far higher. Over 8 eV ε₁ often grazes zero, so the plasmon can be many eV wide, and another zero could have counted. Its energy hasn't been tested against measurement."], "structure": {"cell": {"a": 4.507, "c": 5.967}, "sites": [["Rh", "1a", 0, 0, 0], ["In", "4i", 0, 0.5, 0.2581]], "relaxed_in": "r²SCAN", "starting_structure": "a calculated one from the Alexandria database"}, "values": {"unscreened_plasma_energy_of_free_electrons_eV": 6.26, "least_unscreened_plasma_energy_over_polarisations_eV": 6.12, "polarisation_of_plasmon_and_onset": "none, as they are those of the mean ε", "lowest_plasmon_eV": 11.91, "interband_onset_eV": null, "reflectance_percent": {"450 nm": 62, "550 nm": 56, "633 nm": 62, "650 nm": 63}, "permittivity_at_633_nm": {"ε1": -8.3, "ε2": 15}, "dip_in_reflectance": {"wavelength_nm": 530, "reflectance_percent": 55}, "interband_ε2": {"0.5 eV": 40, "0.75 eV": 50, "1 eV": 34, "1.25 eV": 21, "1.5 eV": 19, "2 eV": 14, "3 eV": 10, "5 eV": 5.3}, "plasmonic_quality_−ε1/ε2_at_633_nm": 0.55, "colour_CIELAB": {"L*": 80, "a*": 5, "b*": -3, "C*": 6}, "sunlight_absorbed_by_an_opaque_piece_percent": 32, "daylight_through_a_10_nm_film_percent": 27, "width_of_hyperbolic_range_eV": 0.0, "absorption_of_a_small_sphere_in_water_um2_per_um3": {"400 to 700 nm": 18, "700 to 1350 nm": 4.7}, "mean_interband_ε2_from_800_to_2500_nm": 32}, "ground_state": {"method": "r²SCAN", "program": "dft", "energy_above_hull_meV_per_atom": 64, "magnetic_order": "none"}, "notes_on_the_results": {"notes": ["The free electrons' plasma energy is 6.26 eV (6.3 across c and 6.1 along c). With the transitions between bands, the lowest plasmon lies at 11.91 eV, where the mean ε₁ rises through zero and ε₂, with the free electrons' part, is 0.65.", "Up to 8 eV, the mean ε₂ of the transitions between bands has a local peak of 50 at 0.8 eV. It is already over 1 at 0.3 eV, the lowest energy that is looked at, so no onset is given. A clear window, in which it stays under 1 just above the plasmon, is looked for only where the plasmon lies under 5 eV.", "At 633 nm, depending on the polarisation, it reflects 60% across c and 67% along c, a contrast of 7 points.", "The absorption of a small sphere of it in water has no strong, clear peak between 0.5 and 5 eV, but rises to 102 μm² per μm³ by 5 eV. The sphere's plasmon needs ε₁ near −3.5 and a small ε₂.", "The remaining notes are on the crystal's structure and ground state.", "The crystal's relaxation began in space group P4/nbm with 10 atoms in the primitive cell, and ended within 0.03 Å of the higher symmetry of space group P4/mmm."]}, "run_times": {"this_property": ["r²SCAN single point with independent-particle optics (5 atoms, 490 k-points, 245-point k-mesh for the optics, 77 bands, k·p interpolation between the k-points): 51 s on 4 vCPUs (Intel Xeon)."]}}